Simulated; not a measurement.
{"formula": "Nb3NiAl3Si2", "space_group": "P-62m", "property": "Bader charges", "method": {"name": "r²SCAN, with Bader's analysis of the density", "program": "our DFT code", "known_error": "In our tests on over 100 crystals, our DFT code's and VASP's mean charges of an element differed by 0.01 e in the median, and by about 0.3 e at most, in perchlorates, where our DFT code's match a calculation with all the electrons."}, "notes": ["A Bader charge is not an oxidation state: in a salt it's usually smaller, and in an alloy it also counts how the atoms share the space.", "Our own script averages the atoms' charges, and gives any maximum of the density on a bond between two like atoms of a non-metal or metalloid to those atoms.", "Electrons between the atoms, as in an electride, count as an atom's unless the density has a maximum there."], "values": {"mean_charges_e": {"Nb": 0.75, "Ni": -2.97, "Al": 1.67, "Si": -2.15}, "mean_basin_volumes_Å3": {"Nb": 15.4, "Ni": 21.9, "Al": 7.0, "Si": 21.3}}, "structure": {"cell": {"a": 6.582, "c": 3.507}, "sites": [["Nb", "3f", 0.4057, 0, 0], ["Ni", "1a", 0, 0, 0], ["Al", "3g", 0.752, 0, 0.5], ["Si", "2d", "1/3", "2/3", 0.5]], "relaxed_in": "r²SCAN", "starting_structure": "a calculated one from the Alexandria database"}, "ground_state": {"method": "r²SCAN", "program": "our DFT code", "energy_above_hull_meV_per_atom": 61, "magnetic_order": "none"}, "run_times": {"this_property": ["Our DFT code, r²SCAN single point with Bader charges (9 atoms, 896 k-points): 46 s on 4 vCPUs (AMD EPYC)."]}}